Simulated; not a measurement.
{"material": "PtSSe (S–Pt–Se from the bottom) on PtSe₂, antiparallel", "series": ["One layer on PtSe₂, antiparallel, on a common lattice: the upper layer changes", "PtSSe (S–Pt–Se from the bottom) on one layer, antiparallel, on a common lattice: the lower layer changes"], "method": "Plane-wave PAW DFT in VASP, with static nuclei and a dipole correction, for a free-standing stack. It's relaxed in r²SCAN+rVV10 at 400 eV and 12×12 k-points, and again in each of rev-vdW-DF2, optB86b-vdW and LDA, on that method's own lattice. The layers are strained to one lattice, at which their tensions cancel, so there is no moiré. HSE06-D3(BJ) gives single points on the r²SCAN+rVV10 structures, at 350 eV and 9×9 k-points. Levels are generalised Kohn–Sham ones, on the mesh and the lines of symmetry, or for HSE06 on its mesh and at the main method's edges and valleys. Spin–orbit coupling is left out unless it's named, and starts with spin were tried in r²SCAN+rVV10. Each layer's type of structure is assumed, and it may never have been made in that form. The whole upper layer is shifted along the cell's long diagonal, and at each shift only its mean place in the plane is held. Each stacking keeps its symmetry, which in the hollows is threefold. Barriers and stresses are read from a Fourier series through those energies and slopes. Real bilayers switch by moving their walls, so the barrier gives no coercive field. The FFT grids are set by hand, so that compared runs share them, and VASP warns wherever one is under its accurate size.", "definitions": "In the eclipsed stacking the facing anions lie over each other, and the hollow ones are a third and two thirds of the cell's long diagonal from it. A stacking's letters are its planes' sites from the bottom, with capitals for the anions and a space between layers. Two layers are parallel if the sites run the same way from the first plane of each to its second. The binding energy is against the layers alone on the same lattice, per area of one interface, and a spacing is between the facing planes of atoms. The potential's step is the electrostatic potential in the vacuum above less that below, and so is positive where the dipole points up. An electron's vacuum level is that much higher below than above. The polarisation is the dipole per area, which is ε₀ times the step. The moved electrons are those that cross the middle of a gap as the layers are put together.", "known_errors": ["Against measurements, r²SCAN+rVV10's mean absolute error, as a share of their mean, is 16% for the steps of BN's and four dichalcogenides' parallel stacks of 2 to 6 layers (chiefly Wang et al., arXiv:2108.07659, and Cao et al., arXiv:2407.20303; 14 values, mostly too low; 18% in changes between like cases, with 13 of 16 the right way; mark met); 2.8% for a BN bilayer's steps up to 1.7 GPa (arXiv:2609.30491; 5 values, mostly too high; 13% in changes between like cases, with 10 of 10 the right way; mark met); 6% for the splittings at K between the layers of WSe₂ (2 values; 36% in changes between like cases, with 1 of 1 the right way; mark met); 7% for bilayers' shear modes (10 values, mostly too low; 29% in changes between like cases, with 4 of 4 the right way; mark met); 6% for their breathing modes (7 values, mostly too low; 48% in changes between like cases, with 5 of 5 the right way; mark met); 51% for a shear wall's width in WS₂ (Weston et al., arXiv:1911.12664, who don't define it; 1 value, too high; mark missed); 0.3% for hexagonal layers' lattice constants, against their bulk crystals' (11 values, mostly too high; 2.2% in changes between like cases, with 53 of 53 the right way; mark met); 1.6% for the distances between layers' middles, against their bulk crystals' (13 values, mostly too high; 3.4% in changes between like cases, with 67 of 67 the right way; mark met). The marks are our own, and were set beforehand.", "Barriers and binding energies weren't checked against measurements. In an early sample of these bilayers, the bridge's energy differs from the RPA's by 6% (40 cases, and 30% at worst) in r²SCAN+rVV10, and by 77% (40 cases, mostly above, and 124% at worst) in HSE06-D3(BJ). Neither the RPA nor HSE06-D3(BJ) has its own spacings, on which that energy depends steeply.", "The LDA has no long-range dispersion. Its binding energies in an early sample of bilayers differ from r²SCAN+rVV10's by 34% (144 cases, mostly below, and 50% at worst).", "In an early sample, Quantum ESPRESSO differs from VASP by 7% (47 cases, mostly below, and at worst −9.9 against +1.9 mV) in the step, and 11% (56 cases, mostly below, and 18% at worst) in the bridge's energy. Each such percentage is the sum of the differences' sizes over the sum of the values'. A later case can differ by more than the sample's worst.", "A Janus layer's own step differs between the codes through Quantum ESPRESSO's potentials, which were made for PBE. In one MoSSe layer its step is 11% under VASP's with PseudoDojo's and 5% over with SG15's, while harder potentials move VASP's by under 2%.", "Band edges and gaps weren't checked against measurements. These methods' gaps, HSE06's included, are usually under a free layer's quasiparticle gap."], "layers_from_the_bottom": [{"layer": "PtSe₂", "structure": "octahedral (T)", "r²SCAN+rVV10": {"own_lattice_constant_A": 3.687, "strain_percent": -1.12, "size_of_its_own_step_V": 0.0}}, {"layer": "PtSSe (S–Pt–Se from the bottom)", "structure": "octahedral (T)", "r²SCAN+rVV10": {"own_lattice_constant_A": 3.607, "strain_percent": 1.09, "size_of_its_own_step_V": 0.736}}], "symmetry": "The two hollow stackings aren't related by symmetry, so they can differ in energy, and their dipoles needn't be opposite.", "lattice_constant_A": {"r²SCAN+rVV10": 3.646, "rev-vdW-DF2": 3.669, "optB86b-vdW": 3.666, "LDA": 3.636}, "binding_energy_in_the_lower_hollow_meV_per_A2": {"r²SCAN+rVV10": 21.13, "LDA": 17.93}, "stackings": {"first hollow": {"sites": "AbC AcB", "spacing_A": {"r²SCAN+rVV10": 2.917, "rev-vdW-DF2": 2.767, "optB86b-vdW": 2.775, "LDA": 2.615}, "potential's_step_mV": {"r²SCAN+rVV10": 606.9, "rev-vdW-DF2": 536.6, "optB86b-vdW": 542.3, "LDA": 534.1, "HSE06-D3(BJ)": 709.8}, "upward_force_left_on_the_upper_layer_eV_per_A_per_cell": {"HSE06-D3(BJ)": -0.149}, "electrons_moved_up_1e12_per_cm2": {"r²SCAN+rVV10": [3.57]}, "shear_mode_of_rigid_layers_per_cm": {"r²SCAN+rVV10": 16.7, "rev-vdW-DF2": 17.9, "optB86b-vdW": 17.8, "LDA": 19.6}, "breathing_mode_of_rigid_layers_per_cm": {"r²SCAN+rVV10": 26.7, "rev-vdW-DF2": 28.6, "optB86b-vdW": 28.4, "LDA": 32.3}, "gap_eV": {"r²SCAN+rVV10": 0.787, "rev-vdW-DF2": 0.495, "optB86b-vdW": 0.517, "LDA": 0.406, "HSE06": 1.186}, "valence_and_conduction_edges_against_the_vacuum_above_eV": {"r²SCAN+rVV10": [-5.045, -4.258], "rev-vdW-DF2": [-4.95, -4.455], "optB86b-vdW": [-4.905, -4.389], "LDA": [-4.844, -4.439], "HSE06": [-5.185, -3.999]}, "their_places": {"r²SCAN+rVV10": ["0.24 of the way from Γ to K, with 65% and 35% on the layers from the bottom", "0.50 of the way from Γ to M, with 23% and 77% on the layers from the bottom"], "rev-vdW-DF2 with spin–orbit coupling": ["0.24 of the way from Γ to K, with 69% and 31% on the layers from the bottom", "0.50 of the way from Γ to M, with 26% and 74% on the layers from the bottom"], "HSE06": ["0.24 of the way from Γ to K, with 67% and 33% on the layers from the bottom", "0.50 of the way from Γ to M, with 20% and 80% on the layers from the bottom"]}}, "second hollow": {"sites": "AbC BaC", "energy_over_the_first_hollow_meV_per_cell": {"r²SCAN+rVV10": -10.53, "optB86b-vdW": -12.97, "LDA": -17.47, "HSE06-D3(BJ)": -16.37}, "spacing_A": {"r²SCAN+rVV10": 2.868, "rev-vdW-DF2": 2.717, "optB86b-vdW": 2.725, "LDA": 2.56}, "potential's_step_mV": {"r²SCAN+rVV10": 428.4, "rev-vdW-DF2": 354.5, "optB86b-vdW": 362.2, "LDA": 298.4, "HSE06-D3(BJ)": 523.1}, "upward_force_left_on_the_upper_layer_eV_per_A_per_cell": {"HSE06-D3(BJ)": -0.153}, "electrons_moved_up_1e12_per_cm2": {"r²SCAN+rVV10": [10.0]}, "shear_mode_of_rigid_layers_per_cm": {"r²SCAN+rVV10": 18.5, "rev-vdW-DF2": 19.9, "optB86b-vdW": 19.8, "LDA": 22.0}, "breathing_mode_of_rigid_layers_per_cm": {"r²SCAN+rVV10": 27.1, "rev-vdW-DF2": 29.5, "optB86b-vdW": 29.2, "LDA": 33.8}, "gap_eV": {"r²SCAN+rVV10": 0.83, "rev-vdW-DF2": 0.53, "rev-vdW-DF2 with spin–orbit coupling": 0.457, "optB86b-vdW": 0.552, "LDA": 0.44, "HSE06": 1.236}, "valence_and_conduction_edges_against_the_vacuum_above_eV": {"r²SCAN+rVV10": [-5.122, -4.292], "rev-vdW-DF2": [-5.026, -4.496], "rev-vdW-DF2 with spin–orbit coupling": [-4.953, -4.496], "optB86b-vdW": [-4.981, -4.429], "LDA": [-4.934, -4.494], "HSE06": [-5.267, -4.031]}, "their_places": {"r²SCAN+rVV10": ["0.24 of the way from Γ to K, with 59% and 41% on the layers from the bottom", "0.50 of the way from Γ to M, with 29% and 71% on the layers from the bottom"], "rev-vdW-DF2 with spin–orbit coupling": ["0.24 of the way from Γ to K, with 60% and 40% on the layers from the bottom", "0.50 of the way from Γ to M, with 31% and 69% on the layers from the bottom"], "HSE06": ["0.24 of the way from Γ to K, with 61% and 39% on the layers from the bottom", "0.50 of the way from Γ to M, with 25% and 75% on the layers from the bottom"]}}, "bridge": {"sites": "midway between the hollows", "energy_over_the_first_hollow_meV_per_cell": {"r²SCAN+rVV10": 20.63, "LDA": 26.63, "HSE06-D3(BJ)": 35.29}, "spacing_A": {"r²SCAN+rVV10": 3.037, "LDA": 2.731}, "potential's_step_mV": {"r²SCAN+rVV10": 539.8, "LDA": 434.3, "HSE06-D3(BJ)": 640.6}, "upward_force_left_on_the_upper_layer_eV_per_A_per_cell": {"HSE06-D3(BJ)": -0.139}}, "eclipsed": {"sites": "AbC CbA", "energy_over_the_first_hollow_meV_per_cell": {"r²SCAN+rVV10": 107.86, "optB86b-vdW": 123.19, "LDA": 132.07, "HSE06-D3(BJ)": 196.84}, "spacing_A": {"r²SCAN+rVV10": 3.782, "rev-vdW-DF2": 3.666, "optB86b-vdW": 3.663, "LDA": 3.636}, "potential's_step_mV": {"r²SCAN+rVV10": 640.5, "rev-vdW-DF2": 574.5, "optB86b-vdW": 584.4, "LDA": 558.0, "HSE06-D3(BJ)": 731.9}, "upward_force_left_on_the_upper_layer_eV_per_A_per_cell": {"HSE06-D3(BJ)": -0.103}}}, "sliding_between_the_hollows": {"change_in_the_step_from_the_first_to_the_second_mV": {"r²SCAN+rVV10": -178.5, "rev-vdW-DF2": -182.1, "optB86b-vdW": -180.1, "LDA": -235.7, "HSE06-D3(BJ)": -186.7}, "half_the_change_in_polarisation_pC_per_m": {"r²SCAN+rVV10": 0.79, "rev-vdW-DF2": 0.806, "optB86b-vdW": 0.797, "LDA": 1.044, "HSE06-D3(BJ)": 0.826}, "methods_agree_on_that_change's_sign": "yes", "methods_agree_on_the_lower_hollow": "yes", "barrier_from_the_lower_hollow_meV_per_cell": {"r²SCAN+rVV10": 31.34, "LDA": 44.49}, "barrier_from_the_lower_hollow_meV_per_A2": {"r²SCAN+rVV10": 2.722, "LDA": 3.885}, "barrier_from_the_higher_hollow_meV_per_cell": {"r²SCAN+rVV10": 20.81, "LDA": 27.02}, "largest_shear_stress_out_of_the_lower_hollow_MPa": {"r²SCAN+rVV10": 625.0, "optB86b-vdW": 705.0, "LDA": 874.0}}, "r²SCAN+rVV10_along_the_long_diagonal": {"shift_from_the_eclipsed_stacking_A": [0.0, 1.052, 2.105, 2.631, 3.157, 3.684, 4.21, 5.262], "energy_meV_per_cell": [107.86, 72.33, 0.0, 12.95, 20.63, 6.45, -10.53, 71.21], "spacing_A": [3.782, 3.424, 2.917, 2.995, 3.037, 2.949, 2.868, 3.409], "potential's_step_mV": [640.5, 605.7, 606.9, 587.7, 539.8, 470.2, 428.4, 578.0]}, "r²SCAN+rVV10_structure_in_the_second_hollow": {"cell_A": [[3.1573, -1.8229, 0.0], [3.1573, 1.8229, 0.0], [0.0, 0.0, 23.0]], "fractional_positions": {"Se": "0.0000 0.0000 0.3239; 0.6667 0.6667 0.4412; 0.6667 0.6667 0.6761", "Pt": "0.3333 0.3333 0.3827; 0.0000 0.0000 0.6182", "S": "0.3333 0.3333 0.5659"}}, "run_times": ["r²SCAN+rVV10 relaxation in VASP, 15 runs (3 to 6 atoms): 46 to 312 s each on 8 vCPUs (AMD EPYC, Intel Xeon).", "r²SCAN+rVV10 relaxation in VASP, 6 runs (6 atoms): 229 to 1,040 s each on 16 vCPUs (AMD EPYC, Intel Xeon).", "r²SCAN+rVV10 single point and bands in VASP, 2 runs (6 atoms): 131 to 181 s each on 16 vCPUs (AMD EPYC).", "r²SCAN+rVV10 single points in VASP, 2 runs (6 atoms): 492 to 601 s each on 8 vCPUs (AMD EPYC).", "rev-vdW-DF2 relaxation in VASP, 18 runs (3 to 6 atoms): 22 to 341 s each on 8 vCPUs (AMD EPYC, Intel Xeon).", "rev-vdW-DF2 single point and bands in VASP, 2 runs (6 atoms): 86 to 107 s each on 8 vCPUs (AMD EPYC).", "rev-vdW-DF2 single point and bands with spin–orbit coupling in VASP, 2 runs (6 atoms): 177 to 265 s each on 16 vCPUs (AMD EPYC).", "rev-vdW-DF2 single points in VASP, 2 runs (6 atoms): 267 to 271 s each on 8 vCPUs (AMD EPYC).", "optB86b-vdW relaxation in VASP, 18 runs (3 to 6 atoms): 26 to 315 s each on 8 vCPUs (AMD EPYC, Intel Xeon).", "optB86b-vdW single point and bands in VASP, 2 runs (6 atoms): 45 to 160 s each on 8 vCPUs (AMD EPYC).", "optB86b-vdW single points in VASP, 2 runs (6 atoms): 250 to 268 s each on 8 vCPUs (AMD EPYC).", "LDA relaxation in VASP, 18 runs (3 to 6 atoms): 18 to 321 s each on 8 vCPUs (AMD EPYC, Intel Xeon).", "LDA single point and bands in VASP, 2 runs (6 atoms): 68 to 90 s each on 8 vCPUs (AMD EPYC).", "LDA single points in VASP, 2 runs (6 atoms): 207 to 248 s each on 8 vCPUs (AMD EPYC).", "HSE06-D3(BJ) single point in VASP, 4 runs (6 atoms): 346 to 1,698 s each on 32 vCPUs (AMD EPYC).", "r²SCAN+rVV10 single points with spin in VASP, 2 runs (6 atoms): 394 to 499 s each on 8 vCPUs (AMD EPYC).", "r²SCAN+rVV10 single points of the layers, together and alone, in VASP, 2 runs (6 atoms): 221 to 243 s each on 8 vCPUs (AMD EPYC)."]}